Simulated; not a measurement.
{"formula": "Mg2ZnAs2", "space_group": "P3m1", "property": "effective masses", "method": {"name": "r²SCAN without spin–orbit coupling or phonons, as the bare bands' conductivity masses, averaged over each edge's carriers at 300 K", "program": "The DFT code and BoltzTraP2 26.3.1", "known_error": "In our tests against HSE06 with spin–orbit coupling, r²SCAN's mean masses were 8% off for the electrons of 12 semiconductors and 13% off for the holes of nine, which were mostly too light."}, "notes": ["A carrier's mass is the harmonic mean over directions.", "The distance to the next band is the least at one k-point, among the states within 0.1 eV of the edge.", "Coordinates of k are in the reciprocal axes of the conventional cell."], "values": {"electron_mass_mₑ": 0.23, "electron_masses_by_direction_mₑ": {"in the ab plane": 0.24, "along c": 0.22}, "electron_density_of_states_mass_mₑ": 0.83, "effective_density_of_conduction_states_at_300_K_per_cm3": 1.9e+19, "conduction_bottom_at": "near k = (0.43, 0, 0.35)", "distance_to_the_next_conduction_band_eV": 1.12, "hole_mass_mₑ": 0.45, "hole_masses_by_direction_mₑ": {"in the ab plane": 1.3, "along c": 0.19}, "hole_density_of_states_mass_mₑ": 0.74, "effective_density_of_valence_states_at_300_K_per_cm3": 1.6e+19, "valence_top_at": "Γ", "distance_to_the_next_valence_band_eV": 0.0}, "structure": {"cell": {"a": 4.142, "c": 6.735}, "sites": [["Mg", "1a", 0, 0, 0], ["Mg", "1b", "1/3", "2/3", 0.3626], ["Zn", "1c", "2/3", "1/3", 0.7362], ["As", "1a", 0, 0, 0.6083], ["As", "1c", "2/3", "1/3", 0.1384]], "relaxed_in": "r²SCAN", "starting_structure": "a calculated one from the Materials Project"}, "ground_state": {"method": "r²SCAN", "program": "dft", "energy_above_hull_meV_per_atom": 9, "magnetic_order": "none"}, "notes_on_the_results": {"notes": ["The remaining notes are on the crystal's structure and ground state.", "At its size, the gap in r²SCAN is typically 20 to 40% too narrow, by our tests, and can be under half the real one."]}, "run_times": {"this_property": ["r²SCAN single point with band energies, 6 runs (5 atoms, 144 k-points): from 7 s (bands at 4 k-points) to 17 s (bands at 320 k-points) on 4 vCPUs (AMD EPYC), summing to 85 s.", "BoltzTraP2, band interpolation and Boltzmann transport (5 atoms, 4 bands, 518 irreducible k-points): 36 s on 4 vCPUs (Intel Xeon).", "Together these used 8.1 vCPU-minutes."]}}